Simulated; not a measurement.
{"material": "amorphous Mo₄₂Cu₂₄Ta₂₁Al₁₃", "family": "amorphous metals", "design": {"base": "Mo", "second": "Al", "second_percent": 13, "third": "Ta", "third_percent": 21, "fourth": "Cu", "fourth_percent": 24}, "nominal_atomic_percent": {"Al": 13.0, "Cu": 24.0, "Mo": 42.0, "Ta": 21.0}, "method": "The learned potential PET-MAD-S 1.6 cooled 6 melts of about 100 atoms (starting temperature 2500 to 2700 K) at 27 to 90 K/ps, with its pressure corrected to DFT's, to 45% of their starting temperature, and then to 300 K in a few ps. r²SCAN then relaxed each glass's atoms and volume at 0 K. So fast a quench leaves more disorder than a real glass has, and the composition may really crystallise or unmix. VASP then calculated the cells in r²SCAN at one k-point, without spin. A cell counts as relaxed if no force is over 0.15 eV/Å. For the moduli, our DFT code relaxed the atoms of each cell further, to a tolerance of 0.01 eV/Å, in r²SCAN at one k-point, at VASP's volume and with spin treated as in VASP. In the cells that gave moduli, atoms moved by up to 0.79 Å, so some of the moduli are of a slightly different structure from the other values'. Our DFT code then relaxed the atoms again under each of six strains, at ±1%. A cell gives no moduli if an atom then moves by over 0.15 Å. The cells that stay elastic may be stiffer than the others. One k-point is coarse for a metal, so a finer mesh could move the moduli either way. The moduli are Voigt's averages, an upper bound. Neighbours are counted within the mean of their solid-angle shells, and their means are over the atoms. The mean bond length averages each kind of bond's median. The formation energy is from the elements' crystals and molecules, whose runs had their own cutoff and k-meshes, with no correction.", "check_against_measurements": {"summary": "Against measurements on amorphous metals, this method's mean error, and its root-mean-square error in a change, were: density 3% high and 9% (31 cases); Young's modulus 9% low and 17% (58 cases, and 2 with no value). Over amorphous materials of all sorts, they were 1% high and 2% for 50 bond lengths, and 1% high and 13% for 53 coordination numbers. No formation energy or thermal conductivity was compared. Magnetisations were compared almost only for alloys rich in Fe, Co and Ni. The spins start parallel, so a dilute alloy can keep a moment here and really be no ferromagnet, as Co₄₅Y₅₅ did, with 0.12 T. Moduli for which DFT relaxed the atoms under strain, as here, weren't compared with measurements. In those that were, a learned potential proposed how the atoms shift, which relaxes them less fully, and so gives stiffer values. So this record's method is probably further below measured moduli, on average, than that comparison shows.", "properties": {"density": {"bar": "missed, with an error in a change of 9%, against a bar of 5.5% and 80% for predicting no change", "least_change_taken_as_resolved": "10%"}, "Young's modulus": {"bar": "unchecked", "least_change_taken_as_resolved": "22%"}}}, "density_g_per_cm3": {"mean": 10.464, "standard_error": 0.009, "cells": 6}, "youngs_modulus_gpa": {"mean": 125.123, "standard_error": 3.446, "cells": 5}, "mean_coordination": {"mean": 12.523, "standard_error": 0.038, "cells": 6}, "mean_bond_length_angstrom": {"mean": 2.805, "standard_error": 0.003, "cells": 6}, "formation_energy_ev_per_atom": {"mean": 0.138, "standard_error": 0.004, "cells": 6}, "reuss_lower_bound_on_youngs_modulus_gpa": 112.743, "neighbours": {"Al": {"Al": {"number": 1.077, "median_distance_angstrom": 2.846}, "Cu": {"number": 3.436, "median_distance_angstrom": 2.545}, "Mo": {"number": 5.359, "median_distance_angstrom": 2.801}, "Ta": {"number": 2.244, "median_distance_angstrom": 2.889}}, "Cu": {"Al": {"number": 1.861, "median_distance_angstrom": 2.545}, "Cu": {"number": 3.472, "median_distance_angstrom": 2.54}, "Mo": {"number": 3.924, "median_distance_angstrom": 2.775}, "Ta": {"number": 2.271, "median_distance_angstrom": 2.769}}, "Mo": {"Al": {"number": 1.659, "median_distance_angstrom": 2.801}, "Cu": {"number": 2.242, "median_distance_angstrom": 2.775}, "Mo": {"number": 5.548, "median_distance_angstrom": 2.843}, "Ta": {"number": 3.349, "median_distance_angstrom": 2.907}}, "Ta": {"Al": {"number": 1.389, "median_distance_angstrom": 2.889}, "Cu": {"number": 2.595, "median_distance_angstrom": 2.769}, "Mo": {"number": 6.698, "median_distance_angstrom": 2.907}, "Ta": {"number": 2.683, "median_distance_angstrom": 3.036}}}, "notes_on_the_results": {"remarks": ["1 of the 6 melts showed Bragg peaks at first, and ended amorphous only when cooled again, faster.", "Cell 1 gave no elastic constants. An atom moved by over 0.15 Å under a strain of 1%, which doesn't count as elastic."]}, "run_times": ["tight r²SCAN relaxation in our DFT code, 6 runs (100 atoms): 47 to 117 s each on 16 vCPUs (AMD EPYC, Intel Xeon).", "r²SCAN relaxations in our DFT code at a strain of each sign, 35 runs (100 atoms): 73 to 301 s each on 16 vCPUs (AMD EPYC, Intel Xeon)."]}